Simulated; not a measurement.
{"formula": "K2HI", "space_group": "Pnma", "property": "lattice thermal conductivity", "of": {"temperature_K": 300}, "method": {"name": "the phonons' Boltzmann equation with three-phonon, four-phonon and isotope scattering, and wave-like tunnelling between branches, on forces from r²SCAN+rVV10", "program": "The DFT code, phono3py 4.13 and FourPhonon 1.3, with our own scripts for the force constants", "known_error": "In our tests near 300 K, some in PBEsol, crystals that were too anharmonic for this method or had imaginary modes came out at 0.3 to 4 times the measured value."}, "notes": ["The crystal is taken as perfectly ordered, and any mixing of its elements on one kind of site, as in a solid solution, would usually lower the conductivity, and greatly if their masses differ widely.", "An element's sites are numbered in the order in which the structure lists them.", "Wavevectors q are in the reciprocal axes of the conventional cell.", "The values leave out spin–orbit coupling.", "The remaining notes are on the crystal's structure and ground state.", "The gap in r²SCAN+rVV10 is typically 20 to 30% too narrow, by our tests."], "caution": "Some of these results are doubtful; see the notes after them.", "values": {"conductivity_W_per_m_K": null}, "structure": {"cell": {"a": 7.62, "b": 4.789, "c": 14.075}, "sites": [["K", "4c", 0.1417, 0.25, 0.2428], ["K", "4c", 0.1816, 0.25, 0.5297], ["H", "4c", 0.4142, 0.25, 0.1108], ["I", "4c", 0.1176, 0.25, 0.8698]], "relaxed_in": "r²SCAN+rVV10", "starting_structure": "a calculated one from the Alexandria database"}, "ground_state": {"method": "r²SCAN+rVV10", "program": "dft", "energy_above_hull_meV_per_atom": 20, "magnetic_order": "none"}, "notes_on_the_results": {"notes": ["The conductivity isn't settled, since in displacements as large as thermal motion's at 300 K the cubic forces are 30.9% of the harmonic ones, and we trust force constants of the lattice at rest only up to 30%. Its phonons' widths are on average 7.3% of their frequencies. The fitted force constants give no imaginary phonon.", "The solution itself came to 0.65 W/(m K), as a mean over directions. That and the figures below may be far off, and count as no values. In our tests, crystals that were too anharmonic mostly came out at 0.4 to 0.9 times their measured conductivities, but CuI at 4 times. The force constants were fitted to the forces in 86 randomly displaced supercells, with Born charges found by perturbation theory with r²SCAN.", "By direction, the solution came to 0.67 W/(m K) along a, 0.76 along b and 0.52 along c.", "The heat capacity is 1.11 MJ/(m³ K). In displacements as large as classical thermal motion's, the cubic forces are 31% of the harmonic ones. The strongest bonds set that figure, which says little of a loosely held atom. Over all the modes, most of which carry little heat, the phonons' widths are on average 7.3% of their frequencies. Four-phonon collisions make 11% of the scattering of those that carry the heat.", "Half of the heat is carried by phonons below 26 cm⁻¹, and nine tenths below 88, in a spectrum that reaches 742 and whose widest gap runs from 153 to 549. Half is carried by free paths of over 11 nm, in modes that hold 1.2% of the heat capacity. Half is carried by phonons that are faster than 1.5 km/s, and half by those that live longer than 7.1 ps. These medians follow whichever modes still carry the heat, so more scattering can raise them.", "By frequency, in steps of 20 cm⁻¹ from zero, the shares of the heat are 36, 37, 13, 3, 3 and 4%, with 5% above 120. By branch, counted from the lowest at each wavevector, the first 6 carry 24, 16, 24, 6, 5 and 3%, and the other 42 together 23%.", "These are the 8 modes with the largest shares of the heat on this mesh of 455 wavevectors, each with its number of equivalent wavevectors, its frequency, speed and lifetime, and their joint share: branch 3 at q = (1/7, 0, 0), ×2, 17 cm⁻¹, 2.5 km/s, 51 ps, 5.0%; branch 3 at q = (0, 0, 1/5), ×2, 11 cm⁻¹, 2.3 km/s, 71 ps, 3.8%; branch 3 at q = (0, 1/13, 0), ×2, 16 cm⁻¹, 3.0 km/s, 30 ps, 3.3%; branch 1 at q = (1/7, 0, 1/5), ×4, 12 cm⁻¹, 1.5 km/s, 54 ps, 2.9%; branch 2 at q = (1/7, 1/13, 1/5), ×8, 16 cm⁻¹, 1.6 km/s, 19 ps, 2.1%; branch 1 at q = (1/7, 1/13, 0), ×4, 12 cm⁻¹, 1.5 km/s, 41 ps, 2.1%; branch 3 at q = (0, 1/13, 1/5), ×4, 23 cm⁻¹, 3.0 km/s, 10.0 ps, 1.9%; branch 1 at q = (0, 1/13, 1/5), ×4, 8 cm⁻¹, 1.4 km/s, 39 ps, 1.6%. The modes nearest Γ also stand for the longer waves that the mesh misses, so their shares, and those of the lowest frequencies, depend on the mesh.", "It would be 11% higher without four-phonon scattering, the same with one isotope of each element, and the same by relaxation times, which treat every collision as resisting the flow. Tunnelling between modes gives 21% of it, or 0.14 W/(m K), which is left out of the shares of the heat above. Our own correction for the longest sound waves, which phono3py's mesh samples poorly, gives 11% of the conductivity. In grains of 100 nm, whose walls scatter every phonon, it is 0.55 W/(m K), or 85% as much. That includes 0.14 W/(m K) of tunnelling, which was calculated again with the walls' scattering added to the modes' widths. Of the heat in those grains, tunnelling aside, half is carried below 30 cm⁻¹ and nine tenths below 101, and the lowest three branches carry 56%. With tunnelling, the conductivity within such a grain is 0.54 W/(m K) along a, 0.67 along b and 0.44 along c. Tunnelling isn't calculated again for the mean values without four-phonon scattering and with one isotope of each element, but is held at 0.14 W/(m K).", "By the fitted force constants, the lowest optical mode at Γ is 35 cm⁻¹, moving the atoms mostly along a, with 79% of its kinetic energy on I and 21% on K (19% on K1); and the lowest mode of the waves that double the cell, at q = (0, 0, 1/2), is 22 cm⁻¹, moving the atoms mostly along a, with 68% of its kinetic energy on I and 31% on K (17% on K1 and 14% on K2). Under 40 cm⁻¹ the fit can be off by tens of cm⁻¹, and can hide a weak instability. A mode can be low because its atoms are heavy, so these shares needn't show which atom is held most loosely.", "At 300 K its phonons are strongly damped. Heat then also shifts their frequencies, which is left out, and can change the value by a third or more. Hydrogen's zero-point motion is large, and its effect on the force constants is left out. In our test, r²SCAN gave LiH 1.5 times its measured conductivity, and NaH 3 times a pressed pellet's.", "A separate calculation of its harmonic spectrum, by frozen waves, found no imaginary mode at its own wavevectors."]}, "run_times": {"this_property": ["Drawing of randomly displaced supercells: 2 s on 4 vCPUs (AMD EPYC).", "r²SCAN+rVV10 single point, 78 runs: from 5 s (64 atoms, 2 k-points) to 42 s (80 atoms, 2 k-points) on 16 vCPUs, summing to 21 min.", "r²SCAN+rVV10 single point, 12 runs: from 15 s (48 atoms, 2 k-points) to 20 s (64 atoms, 1 k-point) on 4 vCPUs (Intel Xeon), summing to 3.5 min.", "r²SCAN DFPT permittivity and Born charges with their ground state (16 atoms, 24 k-points, further k-points of its own for the field's response): 28 s on 16 vCPUs (Intel Xeon).", "phono3py and FourPhonon, phonon Boltzmann transport with three-phonon scattering and randomly sampled four-phonon processes, after a fit of force constants to given forces (16 atoms, 455 three-phonon q-points): 2.4 min on 16 vCPUs (Intel Xeon).", "Together these used 6.5 vCPU-hours."]}}